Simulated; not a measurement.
{"formula": "La3AuN", "space_group": "P4/mbm", "property": "Bader charges", "method": {"name": "r²SCAN+rVV10, with Bader's analysis of the density", "program": "our DFT code", "known_error": "In our tests on over 100 crystals, our DFT code's and VASP's mean charges of an element differed by 0.01 e in the median, and by about 0.3 e at most, in perchlorates, where our DFT code's match a calculation with all the electrons."}, "notes": ["Sites are numbered by element in the order of the structure's list, and are given only where an element's atoms differ by 0.05 e or more.", "A Bader charge is not an oxidation state: in a salt it's usually smaller, and in an alloy it also counts how the atoms share the space.", "Our own script averages the atoms' charges, and gives any maximum of the density on a bond between two like atoms of a non-metal or metalloid to those atoms.", "Electrons between the atoms, as in an electride, count as an atom's unless the density has a maximum there.", "The values leave out spin–orbit coupling."], "caution": "The crystal's structure or ground state is in some doubt; see the notes after the results.", "structure": {"cell": {"a": 7.009, "c": 5.117}, "sites": [["La", "2a", 0, 0, 0], ["La", "4h", 0.1879, 0.6879, 0.5], ["Au", "2d", 0, 0.5, 0], ["N", "2b", 0, 0, 0.5]], "relaxed_in": "r²SCAN+rVV10", "starting_structure": "a calculated one from the Alexandria database"}, "values": {"mean_charges_e": {"La": 1.32, "Au": -2.13, "N": -1.84}, "charges_of_unlike_sites_e": {"La1": 1.42, "La2": 1.27}, "mean_basin_volumes_Å3": {"La": 24.0, "Au": 38.9, "N": 14.8}}, "ground_state": {"method": "r²SCAN+rVV10", "program": "our DFT code", "energy_above_hull_meV_per_atom": 56, "magnetic_order": "none"}, "notes_on_the_results": {"notes": ["The remaining notes are on the crystal's structure and ground state.", "The crystal lies 56 meV per atom above another structure of this formula, one from OQMD in space group Pnma."]}, "run_times": {"this_property": ["Our DFT code, r²SCAN+rVV10 single point with Bader charges (10 atoms, 350 k-points): 48 s on 4 vCPUs (Intel Xeon)."]}}